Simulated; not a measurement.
{"formula": "Pd2VSe3", "space_group": "P2_1/m", "property": "Bader charges", "method": {"name": "r²SCAN+rVV10, with Bader's analysis of the density", "program": "our DFT code", "known_error": "In our tests on over 100 crystals, our DFT code's and VASP's mean charges of an element differed by 0.01 e in the median, and by about 0.3 e at most, in perchlorates, where our DFT code's match a calculation with all the electrons."}, "notes": ["Sites are numbered by element in the order of the structure's list, and are given only where an element's atoms differ by 0.05 e or more.", "A Bader charge is not an oxidation state: in a salt it's usually smaller, and in an alloy it also counts how the atoms share the space.", "Our own script averages the atoms' charges, and gives any maximum of the density on a bond between two like atoms of a non-metal or metalloid to those atoms.", "Electrons between the atoms, as in an electride, count as an atom's unless the density has a maximum there.", "The remaining notes are on the crystal's structure and ground state.", "Without a U, r²SCAN+rVV10 can turn an insulating sulfide or selenide with moments into a metal, as r²SCAN did GaV₄S₈ in our tests, though most such metals had no gap in HSE06 either."], "caution": "The crystal's structure or ground state is in some doubt; see the notes after the results.", "structure": {"cell": {"a": 7.052, "b": 3.491, "c": 9.632, "beta": 97.1}, "sites": [["Pd", "2e", 0.0932, 0.25, 0.4233], ["Pd", "2e", 0.6273, 0.25, 0.0787], ["V", "2e", 0.2099, 0.25, 0.7094], ["Se", "2e", 0.5421, 0.25, 0.8047], ["Se", "2e", 0.6899, 0.25, 0.462], ["Se", "2e", 0.9736, 0.25, 0.1692]], "relaxed_in": "r²SCAN+rVV10", "starting_structure": "a calculated one from the Alexandria database"}, "values": {"mean_charges_e": {"Pd": -0.03, "V": 1.35, "Se": -0.43}, "charges_of_unlike_sites_e": {"Pd1": -0.06, "Pd2": 0.01, "Se1": -0.28, "Se2": -0.46, "Se3": -0.55}, "mean_basin_volumes_Å3": {"Pd": 17.8, "V": 9.8, "Se": 24.1}}, "ground_state": {"method": "r²SCAN+rVV10", "program": "our DFT code", "energy_above_hull_meV_per_atom": 180, "magnetic_order": "antiferromagnetic", "kind_of_order_is_decided_in_this_method": false}, "notes_on_the_results": {"notes": ["The remaining notes are on the crystal's structure and ground state.", "The magnetic order is undecided, since the lowest states are too close to rank with confidence. DFT often gives a metal weak moments that the real one lacks, so this one's may not be real."]}, "run_times": {"this_property": ["Our DFT code, r²SCAN+rVV10 single point with Bader charges (24 atoms, 200 k-points, spin-polarised): 5.9 min on 16 vCPUs (Intel Xeon)."]}}